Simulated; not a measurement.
{"formula": "Ag2AlBS4", "space_group": "I-4", "property": "band gap under pressure", "method": {"name": "r²SCAN, from cells of slightly less and more volume with the shape and atoms relaxed, at 0 K", "program": "dft", "known_error": "In our tests of r²SCAN on nine mostly stiff crystals without moments, the gap's dE/d ln V was on average 1.0 eV from the measured one and its dE/dP 7 meV per GPa, though a soft crystal's error per GPa can be many times that."}, "notes": ["The remaining notes are on the crystal's structure and ground state.", "r²SCAN puts Cu's and Ag's filled d levels too high, so such a compound's gap is typically 0.6 to 1.1 eV too narrow, and can close."], "values": {"gap_slope_with_pressure_meV_per_GPa": 51.9, "gap_slope_with_log_volume_eV": -4.31, "least_direct_gap_slope_with_log_volume_eV": -4.05, "hydrostatic_bulk_modulus_GPa": 82.9}, "structure": {"cell": {"a": 5.59, "c": 9.546}, "sites": [["Ag", "2a", 0, 0, 0], ["Ag", "2c", 0, 0.5, 0.25], ["Al", "2b", 0, 0, 0.5], ["B", "2d", 0, 0.5, 0.75], ["S", "8g", 0.1821, 0.2784, 0.6353]], "relaxed_in": "r²SCAN", "starting_structure": "a calculated one from the Alexandria database"}, "ground_state": {"method": "r²SCAN", "program": "dft", "energy_above_hull_meV_per_atom": 28, "band_gap_eV": 2.56, "magnetic_order": "none"}, "notes_on_the_results": {"notes": ["With 2% less and more volume (steps of 0.02 in ln V), and the shape and atoms relaxed, the pressure changes by +1.74 and −1.58 GPa, which is a bulk modulus of 82.9 GPa. Each 1% of volume changes a by 0.29% and c by 0.42%.", "The r²SCAN gap changes by +86 meV when squeezed and by −86 meV when stretched, so dE/d ln V is −4.31 eV and dE/dP is 51.9 meV per GPa.", "The least direct gap changes by +81 meV when squeezed and by −80 meV when stretched, so its dE/d ln V is −4.05 eV and its dE/dP is 48.8 meV per GPa."]}, "run_times": {"this_property": ["r²SCAN relaxation in a fixed cell, 7 runs (8 atoms, 245 k-points): from 6 s (1 step) to 10 s (3 steps) on 16 vCPUs (AMD EPYC), summing to 56 s.", "r²SCAN single point with band energies, 3 runs (8 atoms, 4×4×4 k-mesh): from 8 s (bands at 26 k-points) to 10 s (bands at 46 k-points) on 4 vCPUs (AMD EPYC), summing to 26 s.", "Together these used 17 vCPU-minutes."]}}